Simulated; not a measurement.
{"formula": "AlNb3(AsO4)6", "space_group": "R3", "property": "electronic permittivity and Born charges", "method": {"name": "HSE06 perturbation theory, with the ions held, on the structure from r²SCAN", "program": "dft", "known_error": "In our tests of HSE06 on 19 crystals without moments, the electronic permittivity was typically 2% from the measured one, and at worst 35% too low."}, "notes": ["The indices and the reflectance, at normal incidence, hold well below the gap and above the vibrations, and the polarisability is by Clausius and Mossotti's relation. A single permittivity is a mean over directions, and the single index and the reflectance follow from the mean electronic permittivity. The principal indices are listed lowest first, and the birefringence is their spread.", "Tensors have x along a and y in the plane of a and b, and a Born tensor is that of the atom at its site's listed position, with a row for each direction of the field. An element's sites are numbered in the structure's order.", "The structure's stability wasn't tested in HSE06.", "The remaining notes are on the crystal's structure and ground state.", "In a wide-gap oxide of Ti, V, Nb, Ta, Mo or W, the gap in r²SCAN is typically 0 to 15% below the measured edge of absorption, by our tests."], "values": {"electronic_permittivity": 3.19, "refractive_index": 1.79, "principal_refractive_indices": [1.771, 1.795, 1.795], "birefringence": 0.024, "reflectance_below_the_gap": 0.08, "electronic_polarisability_Å3_per_formula_unit": 51.3, "electronic_permittivity_tensor": [[3.22, 0, 0], [0, 3.22, 0], [0, 0, 3.14]], "born_charges_e": [{"site": "Al", "mean": 3.8, "tensor": [[3.81, 0.73, 0], [-0.73, 3.81, 0], [0, 0, 3.8]]}, {"site": "Nb1", "mean": 7.27, "tensor": [[7.39, 0.51, 0], [-0.51, 7.39, 0], [0, 0, 7.02]]}, {"site": "Nb2", "mean": 6.99, "tensor": [[7.0, -0.03, 0], [0.03, 7.0, 0], [0, 0, 6.99]]}, {"site": "Nb3", "mean": 7.22, "tensor": [[7.14, 1.02, 0], [-1.02, 7.14, 0], [0, 0, 7.37]]}, {"site": "As1", "mean": 4.45, "tensor": [[4.76, -0.46, 0.14], [0.15, 4.62, 1.03], [1.32, 0.81, 3.98]]}, {"site": "As2", "mean": 4.37, "tensor": [[4.43, -1.22, 0.34], [-0.39, 4.24, 0.39], [1.0, -0.09, 4.42]]}, {"site": "O1", "mean": -2.15, "tensor": [[-1.52, 1.06, 0.91], [0.69, -2.35, -1.35], [0.57, -1.4, -2.57]]}, {"site": "O2", "mean": -2.48, "tensor": [[-2.48, 1.54, -0.97], [1.75, -3.08, 1.16], [-1.3, 1.62, -1.88]]}, {"site": "O3", "mean": -1.67, "tensor": [[-1.46, 0.2, -0.28], [0.25, -1.74, 0.36], [-0.4, 0.47, -1.8]]}, {"site": "O4", "mean": -2.44, "tensor": [[-2.34, -1.9, 0.99], [-1.37, -3.14, 1.2], [0.9, 1.5, -1.84]]}, {"site": "O5", "mean": -2.36, "tensor": [[-4.07, 0.4, -1.57], [0.36, -1.13, 0.11], [-1.71, 0.08, -1.87]]}, {"site": "O6", "mean": -2.24, "tensor": [[-2.98, -0.02, -2.0], [-0.17, -1.1, -0.09], [-1.44, 0.15, -2.64]]}, {"site": "O7", "mean": -2.19, "tensor": [[-1.38, -0.6, -0.53], [-0.73, -2.5, -1.38], [-0.8, -1.51, -2.69]]}, {"site": "O8", "mean": -1.72, "tensor": [[-2.38, -0.29, 0.7], [-0.34, -1.29, 0.17], [0.72, 0.06, -1.5]]}]}, "structure": {"cell": {"a": 8.75, "c": 23.016}, "sites": [["Al", "3a", 0, 0, 0.0011], ["Nb", "3a", 0, 0, 0.2171], ["Nb", "3a", 0, 0, 0.4968], ["Nb", "3a", 0, 0, 0.7113], ["As", "9b", 0.0091, 0.735, 0.1013], ["As", "9b", 0.0161, 0.2951, 0.6078], ["O", "9b", 0.0208, 0.1943, 0.5457], ["O", "9b", 0.0692, 0.8537, 0.7556], ["O", "9b", 0.0882, 0.8837, 0.0491], ["O", "9b", 0.1579, 0.4773, 0.9317], ["O", "9b", 0.1548, 0.6665, 0.1128], ["O", "9b", 0.1608, 0.6834, 0.8323], ["O", "9b", 0.196, 0.4608, 0.3264], ["O", "9b", 0.2035, 0.0834, 0.9541]], "relaxed_in": "r²SCAN", "starting_structure": "a guess, made by putting other elements into another crystal's structure, and relaxing or resizing it with learned potentials"}, "ground_state": {"method": "r²SCAN", "program": "dft", "energy_above_hull_meV_per_atom": 0, "magnetic_order": "none"}, "run_times": {"this_property": ["HSE06 single point (34 atoms, 9 k-points): 46 s on 16 vCPUs (Intel Xeon).", "HSE06 DFPT permittivity and Born charges with their ground state (34 atoms, 9 k-points, further k-points of its own for the field's response): 97 s on 32 vCPUs (Intel Xeon).", "Together these used 64 vCPU-minutes."]}}